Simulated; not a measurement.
{"formula": "CuI", "space_group": "F-43m", "property": "relaxed structure and ground state", "method": {"name": "LAK", "program": "VASP 6.6.1", "in_general": "The crystal is relaxed with density functional theory in VASP, a plane-wave PAW code, using LAK, a meta-GGA functional, with spin. DFT starts from a learned potential's guess (PET-MAD or PET-OMat) where that lies near the starting structure, and from the starting structure too where the guess goes far. A few collinear magnetic orders are tried wherever a moment survives, and the relaxation keeps the starting symmetry unless such an order lowers it. All this is at 0 K, for perfectly ordered crystals, without zero-point energy, spin–orbit coupling, a Hubbard U or long-range dispersion forces. VASP gives the energies, forces and stresses, and our own optimiser moves the atoms and the cell, with the stress corrected for the finite cutoff.", "caveats": ["Spin–orbit coupling, which is left out, may narrow this gap. In our tests on 207 iodides, pooled over methods from PBE and r²SCAN to hybrids and G₀W₀, it took 0.2 eV off the gap in the median, and up to 0.5."]}, "structure": {"cell": {"a": 6.165}, "sites": [["Cu", "4a", 0, 0, 0], ["I", "4c", 0.25, 0.25, 0.25]], "relaxed_in": "LAK", "starting_structure": "a measured one from the Crystallography Open Database", "before_relaxation": {"space_group": "F-43m", "cell": {"a": 6.054}, "sites": [["Cu", "4a", 0, 0, 0], ["I", "4c", 0.25, 0.25, 0.25]]}}, "values": {"volume_Å3_per_atom": 29.29, "density_g_per_cm3": 5.4, "formation_energy_eV_per_atom": -0.264, "band_gap_eV": 1.61, "least_direct_gap_eV": 1.61, "magnetic_order": "none"}, "measured": ["Measured at an unlisted temperature: a = 6.054 Å (Hull and Keen, Physical Review B, 1994; COD 9013920). The relaxed volume is 5.6% larger."], "notes_on_the_results": {"notes": ["Relaxed CuI: space group F-43m, 2 atoms in the primitive cell, 29.29 Å³ per atom, 5.40 g/cm³", "Neighbours: Cu has 4 I at 2.67 Å [CuI₄ tetrahedron]. I has 4 Cu at 2.67 Å.", "Formation energy: −0.264 eV per atom, from fcc Cu (space group Fm-3m) and solid I₂ (space group Cmce).", "Magnetism: no moments survive from a start with parallel spins.", "Band gap (LAK): 1.61 eV, direct, at Γ. Spin–orbit coupling, which is left out, may narrow this gap. In our tests on 207 iodides, pooled over methods from PBE and r²SCAN to hybrids and G₀W₀, it took 0.2 eV off the gap in the median, and up to 0.5."]}, "run_times": {"this_calculation": ["VASP, LAK single point, 2 runs (2 atoms): 31 s (5×5×5 k-mesh, spin-polarised, light settings) and 31 s (7×7×7 k-mesh) on 4 vCPUs (AMD EPYC).", "The learned potential PET-OMat, finite-difference Hessian to precondition DFT's relaxation (2 atoms): 10 s on 4 vCPUs (AMD EPYC).", "VASP, LAK relaxation (2 atoms, 5×5×5 k-mesh, 4 steps): 81 s on 4 vCPUs (AMD EPYC).", "VASP, LAK single point with band energies (2 atoms, 6×6×6 k-mesh, bands at 47 k-points): 83 s on 4 vCPUs (AMD EPYC).", "Together these used 16 vCPU-minutes."]}}